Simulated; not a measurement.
{"formula": "Cd2(SeO3)F2", "space_group": "Pnma", "property": "spin–orbit splittings at the band edges", "method": {"name": "r²SCAN with spin–orbit coupling", "program": "dft", "known_error": "In our tests on 11 semiconductors with no atom heavier than tellurium, r²SCAN's split-off energies were typically 5% under the measured ones (in Carrier and Wei, arXiv:cond-mat/0403409), while its gaps are usually too narrow, and its spin splittings have had only one test against measurement (Sakano et al., arXiv:1205.3005)."}, "notes": ["The bands, and so the gap, were made self-consistent with spin–orbit coupling, with no atom moved.", "The crystal has an inversion, which with time reversal keeps every level twofold, so no band's spins are split.", "The remaining notes are on the crystal's structure and ground state.", "The gap in r²SCAN is typically 20 to 30% too narrow, by our tests."], "structure": {"cell": {"a": 7.857, "b": 10.605, "c": 5.765}, "sites": [["Cd", "8d", 0.0958, 0.0687, 0.2492], ["Se", "4c", 0.3243, 0.25, 0.8563], ["O", "4c", 0.1798, 0.25, 0.0823], ["O", "8d", 0.0499, 0.6256, 0.4288], ["F", "8d", 0.1564, 0.5522, 0.9361]], "relaxed_in": "r²SCAN", "starting_structure": "a measured one from the Crystallography Open Database"}, "values": {"r²SCAN_gap_without_the_coupling_eV": 4.02, "r²SCAN_gap_with_the_coupling_eV": 4.02, "valence_top_at": "Γ", "conduction_bottom_at": "Γ", "valence_spin_splitting_meV": 0, "valence_spin_splitting_coefficient_α_eV_Å": 0, "conduction_spin_splitting_meV": 0, "conduction_spin_splitting_coefficient_α_eV_Å": 0}, "ground_state": {"method": "r²SCAN", "program": "dft", "energy_above_hull_meV_per_atom": 0, "magnetic_order": "none"}, "notes_on_the_results": {"notes": ["Without the coupling, neither edge is a threefold level that lies clear of the other bands, so no split-off energy is given."]}, "run_times": {"this_property": ["r²SCAN+SOC single point with band energies (32 atoms, 24 k-points, with a search for the band edges over many further k-points): 30 s on 16 vCPUs (AMD EPYC)."]}}